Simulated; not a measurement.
{"material": "Au₄Al", "family": "compounds of solder joints and wire bonds", "design": {"compound": "Au4Al", "pad": "Au", "solder": "Al"}, "formula": "Au4Al", "started_from": "a measured structure of the plain compound (Büchler and Range, Journal of the Less-Common Metals 161, 347, 1990; Crystallography Open Database 1523317)", "space_group_of_that_start": "P2_13", "method": "r²SCAN, at 0 K, with the cell and atoms relaxed and without spin–orbit coupling", "check_against_measurements": {"summary": "For plain compounds the change of volume passed its check against diffraction, where differences between two missed by 1.6 percentage points (root mean square, 106 crystals), or 2.1 for those of Fe and Co (19). Differences in the heat missed calorimetry's by 11 kJ for each mole of atoms on 44 crystals, and by 9 on 8 of Fe and Co. Young's modulus was compared with measurements on 15, one of them calculated in another structure, while Fe₃Al, tried later, gave no value. The energy above rivals is unchecked.", "properties": {"change of volume": {"bar": "met", "least_change_taken_as_resolved": "2.2 percentage points"}, "heat of reaction": {"bar": "missed, with an error in a change of 11 kJ for each mole of atoms, against a bar of 8 and 27 for predicting no change", "least_change_taken_as_resolved": "11.1 kJ/mol of atoms"}, "Young's modulus": {"bar": "missed, with an error in a ratio of a factor of 1.33, against a bar of 1.22 and 1.58 for predicting no change", "least_change_taken_as_resolved": "34%"}}}, "warnings": "The compound is in the lowest of the ordered structures that were tried, which isn't always the one that is known, and it may form only when hot or under pressure. Most measured compounds of Cu, Ni, Fe and Co give out more heat than is calculated, so a positive heat needn't mean that one doesn't form. The rivals are the elements and a list of binary compounds, calculated in the same way, with no solid solutions or ternary compounds. Phonons aren't tested.", "volume_change_on_forming_from_the_solid_elements_percent": -1.32, "heat_of_formation_kJ_per_mole_of_atoms": -20.49, "energy_above_its_rivals_kJ_per_mole_of_atoms": -1.25, "rivals_lowest_mixture_by_shares_of_the_atoms": {"Au": 0.267, "Au8Al3": 0.733}, "largest_move_of_an_atom_on_relaxing_angstrom": 0.06, "largest_strain_of_the_cells_shape_percent": 0.0, "passes_the_test_of_stability": true, "test_of_stability": "On relaxing, no atom moves by over 0.6 Å and the cell's shape strains by at most 12%. The crystal also lies at most 5 kJ for each mole of atoms above its rivals, or, if the compound without additives already lies above its own rivals, at most 5 kJ more than that.", "volume_cubic_angstrom_per_atom": 16.986, "density_g_per_cm3": 15.932, "structure_before_relaxing": {"cell_angstrom": [[6.923, 0.0, 0.0], [0.0, 6.923, 0.0], [0.0, 0.0, 6.923]], "symbols": ["Au", "Au", "Au", "Au", "Au", "Au", "Au", "Au", "Au", "Au", "Au", "Au", "Au", "Au", "Au", "Au", "Al", "Al", "Al", "Al"], "fractional_positions": [[0.0673, 0.0673, 0.0673], [0.4327, 0.9327, 0.5673], [0.5673, 0.4327, 0.9327], [0.9327, 0.5673, 0.4327], [0.0375, 0.8672, 0.7007], [0.4625, 0.1328, 0.2007], [0.5375, 0.6328, 0.2993], [0.9625, 0.3672, 0.7993], [0.7007, 0.0375, 0.8672], [0.2007, 0.4625, 0.1328], [0.2993, 0.5375, 0.6328], [0.7993, 0.9625, 0.3672], [0.8672, 0.7007, 0.0375], [0.1328, 0.2007, 0.4625], [0.6328, 0.2993, 0.5375], [0.3672, 0.7993, 0.9625], [0.6903, 0.6903, 0.6903], [0.8097, 0.3097, 0.1903], [0.1903, 0.8097, 0.3097], [0.3097, 0.1903, 0.8097]]}, "structure_after_relaxing": {"cell_angstrom": [[6.9776, 0.0, 0.0], [0.0, 6.9776, 0.0], [0.0, 0.0, 6.9776]], "symbols": ["Au", "Au", "Au", "Au", "Au", "Au", "Au", "Au", "Au", "Au", "Au", "Au", "Au", "Au", "Au", "Au", "Al", "Al", "Al", "Al"], "fractional_positions": [[0.06698, 0.06698, 0.06698], [0.43302, 0.93302, 0.56698], [0.56698, 0.43302, 0.93302], [0.93302, 0.56698, 0.43302], [0.03443, 0.86283, 0.69858], [0.46557, 0.13717, 0.19858], [0.53443, 0.63717, 0.30142], [0.96557, 0.36283, 0.80142], [0.69858, 0.03443, 0.86283], [0.19858, 0.46557, 0.13717], [0.30142, 0.53443, 0.63717], [0.80142, 0.96557, 0.36283], [0.86283, 0.69858, 0.03443], [0.13717, 0.19858, 0.46557], [0.63717, 0.30142, 0.53443], [0.36283, 0.80142, 0.96557], [0.6856, 0.6856, 0.6856], [0.8144, 0.3144, 0.1856], [0.1856, 0.8144, 0.3144], [0.3144, 0.1856, 0.8144]]}, "hill_moduli_GPa": {"young": 61.2, "bulk": 141.6, "shear": 21.4}, "elastic_constants_in_the_relaxed_structures_axes_GPa": [[158.4, 133.2, 133.2, 0.0, 0.0, 0.0], [133.2, 158.4, 133.2, 0.0, 0.0, 0.0], [133.2, 133.2, 158.4, 0.0, 0.0, 0.0], [0.0, 0.0, 0.0, 30.6, 0.0, 0.0], [0.0, 0.0, 0.0, 0.0, 30.6, 0.0], [0.0, 0.0, 0.0, 0.0, 0.0, 30.6]], "elasticity": "Voigt order xx, yy, zz, yz, xz, xy, with engineering shears, from stresses under strains of about 1% with the atoms relaxed. The moduli are Hill's means for random grains.", "run_times": ["r²SCAN relaxation of the cell, 2 runs (20 atoms): 37 to 47 s each on 16 vCPUs (AMD EPYC).", "r²SCAN relaxation in a strained cell, 3 runs (20 atoms): 244 to 993 s each on 16 vCPUs (AMD EPYC, Intel Xeon).", "r²SCAN bands in the DFT code (20 atoms): 41 s on 16 vCPUs (Intel Xeon)."]}